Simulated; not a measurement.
{"series": "Adatoms on monolayer WTe₂", "what_changes": "what is put in", "about": "These values are gathered from the members' own records, and the series may have further members that aren't given here. A pair of members is compared in the methods that have both. The methods disagree on it if two put it in opposite orders, each by more than any stated margin, and it's otherwise too close to tell if one is within that margin. Signs are counted likewise. A percentage is null where the mean size is within the margin. Agreement between methods doesn't show that they're right.", "quantities": [{"quantity": "the neutral defect's formation energy, with every element from its own phase, in eV", "methods_and_checks": ["Plane-wave DFT, of single defects or pairs in free-standing monolayers, in cells of 72 to 252 sites at Γ, with no spin–orbit coupling. Each charge's lowest shape and spin was searched for, and charged cells are corrected to a lone defect. HSE06, r²SCAN+rVV10 and rev-vdW-DF2 are relaxed on their own lattices. The screened hybrid, whose exact exchange follows the sheet's screening, is a single point on HSE06's structure. X_Y is X on a site of Y, v a vacancy, ad an adatom and i an interstitial. The levels missed their lab check, by about 15% of the gap against 12 that were measured on substrates, and ordered those no better than chance. HSE06's type of doping was right in 24 of 26 cases. No formation energy was checked against a measurement."], "members": [{"member": "H_ad", "note": "At the charge 0 the same atoms were 1.1 eV lower as another defect, in HSE06, which isn't counted.", "HSE06": 1.85, "r²SCAN+rVV10": 1.71, "rev-vdW-DF2": 1.68}, {"member": "Li_ad", "note": "The defect overlaps its images, so this value depends on the cell's size. In r²SCAN+rVV10 it moves by +0.20 eV from Γ to the zone's boundary. In r²SCAN+rVV10 and rev-vdW-DF2 a carrier spreads over the cell, unlike in HSE06.", "HSE06": 0.38, "r²SCAN+rVV10": 0.27, "rev-vdW-DF2": 0.32}, {"member": "C_ad", "note": "At the charge 0 the same atoms were 2.8 eV lower as another defect, in HSE06, which isn't counted.", "HSE06": 5.32, "r²SCAN+rVV10": 5.23, "rev-vdW-DF2": 5.13}, {"member": "N_ad", "note": "At the charge 0 the same atoms were 2.4 eV lower as another defect, in HSE06, which isn't counted.", "HSE06": 4.27, "r²SCAN+rVV10": 3.8, "rev-vdW-DF2": 3.65}, {"member": "O_ad", "note": "At the charge 0 the same atoms were 0.9 eV lower as another defect, in HSE06, which isn't counted.", "HSE06": 0.32, "r²SCAN+rVV10": 0.07, "rev-vdW-DF2": 0.0}, {"member": "F_ad", "note": "In rev-vdW-DF2 a carrier spreads over the cell, unlike in HSE06.", "HSE06": -1.07, "r²SCAN+rVV10": -1.35, "rev-vdW-DF2": -1.43}, {"member": "Na_ad", "note": "The defect overlaps its images, so this value depends on the cell's size. In r²SCAN+rVV10 it moves by +0.20 eV from Γ to the zone's boundary. In r²SCAN+rVV10 and rev-vdW-DF2 a carrier spreads over the cell, unlike in HSE06.", "HSE06": 0.36, "r²SCAN+rVV10": 0.16, "rev-vdW-DF2": 0.26}, {"member": "Al_ad", "note": "The defect overlaps its images, so this value depends on the cell's size. In r²SCAN+rVV10 it moves by +0.21 eV from Γ to the zone's boundary. In r²SCAN+rVV10 and rev-vdW-DF2 a carrier spreads over the cell, unlike in HSE06.", "HSE06": 2.43, "r²SCAN+rVV10": 2.53, "rev-vdW-DF2": 2.15}, {"member": "Cl_ad", "note": "At the charge 0, r²SCAN+rVV10 has another shape or spin than HSE06, and rev-vdW-DF2 starts from that.", "HSE06": 0.25, "r²SCAN+rVV10": -0.09, "rev-vdW-DF2": -0.17}, {"member": "K_ad", "note": "The defect overlaps its images, so this value depends on the cell's size. In r²SCAN+rVV10 it moves by +0.24 eV from Γ to the zone's boundary. In r²SCAN+rVV10 and rev-vdW-DF2 a carrier spreads over the cell, unlike in HSE06.", "HSE06": -0.21, "r²SCAN+rVV10": -0.5, "rev-vdW-DF2": -0.32}, {"member": "Ti_ad", "note": "At the charge 0 the same atoms were 2.4 eV lower as another defect, in HSE06, which isn't counted. ", "HSE06": 3.08, "r²SCAN+rVV10": 3.35, "rev-vdW-DF2": 3.68}, {"member": "Ni_ad", "note": "Its reservoir is a metal that HSE06 suits poorly. At the charge 0 the same atoms were 1.1 eV lower as another defect, in HSE06, which isn't counted.", "HSE06": 1.8, "r²SCAN+rVV10": 2.05, "rev-vdW-DF2": 1.9}, {"member": "Pd_ad", "note": "Its reservoir is a metal that HSE06 suits poorly.", "HSE06": 1.14, "r²SCAN+rVV10": 1.71, "rev-vdW-DF2": 1.64}, {"member": "In_ad", "note": "The defect overlaps its images, so this value depends on the cell's size. In r²SCAN+rVV10 it moves by +0.17 eV from Γ to the zone's boundary. In r²SCAN+rVV10, rev-vdW-DF2 and r²SCAN+rVV10 in the large cell a carrier spreads over the cell, unlike in HSE06.", "HSE06": 1.52, "r²SCAN+rVV10": 1.55, "rev-vdW-DF2": 1.38}, {"member": "Te_ad", "HSE06": 1.14, "r²SCAN+rVV10": 1.18, "rev-vdW-DF2": 1.19}, {"member": "Hf_ad", "note": "At the charge 0, r²SCAN+rVV10 has another shape or spin than HSE06, and rev-vdW-DF2 starts from that. At the charge 0 the same atoms were 2.7 eV lower as another defect, in HSE06, which isn't counted.", "HSE06": 4.94, "r²SCAN+rVV10": 4.92, "rev-vdW-DF2": 4.92}, {"member": "W_ad", "note": "At the charge 0 the same atoms were 4.5 eV lower as another defect, in HSE06, which isn't counted.", "HSE06": 6.82, "r²SCAN+rVV10": 6.98, "rev-vdW-DF2": 7.25}, {"member": "Pt_ad", "note": "Its reservoir is a metal that HSE06 suits poorly.", "HSE06": 2.2, "r²SCAN+rVV10": 2.67, "rev-vdW-DF2": 2.55}, {"member": "Au_ad", "HSE06": 2.2, "r²SCAN+rVV10": 2.51, "rev-vdW-DF2": 2.17}, {"member": "Bi_ad", "HSE06": 2.21, "r²SCAN+rVV10": 2.22, "rev-vdW-DF2": 2.39}], "agreement": {"margin": 0.1, "all methods": {"on_each_member's_sign": {"agree": 18, "disagree": 1, "too_close_to_tell": 1}, "on_each_pair's_order": {"agree": 175, "disagree": 4, "too_close_to_tell": 11}}, "r²SCAN+rVV10 against HSE06": {"on_each_member's_sign": {"agree": 18, "disagree": 0, "too_close_to_tell": 2}, "on_each_pair's_order": {"agree": 177, "disagree": 2, "too_close_to_tell": 11}, "mean_difference": 0.001, "mean_absolute_difference_as_percent_of_the_mean_size": 10.1, "mean_absolute_difference_in_changes_between_members_as_percent_of_their_mean_size": 14.3}, "rev-vdW-DF2 against HSE06": {"on_each_member's_sign": {"agree": 18, "disagree": 1, "too_close_to_tell": 1}, "on_each_pair's_order": {"agree": 175, "disagree": 3, "too_close_to_tell": 12}, "mean_difference": -0.0305, "mean_absolute_difference_as_percent_of_the_mean_size": 11.6, "mean_absolute_difference_in_changes_between_members_as_percent_of_their_mean_size": 16.2}}}, {"quantity": "the (+1/0) level, in eV above the middle of each method's own gap", "methods_and_checks": ["Plane-wave DFT, of single defects or pairs in free-standing monolayers, in cells of 72 to 252 sites at Γ, with no spin–orbit coupling. Each charge's lowest shape and spin was searched for, and charged cells are corrected to a lone defect. HSE06, r²SCAN+rVV10 and rev-vdW-DF2 are relaxed on their own lattices. The screened hybrid, whose exact exchange follows the sheet's screening, is a single point on HSE06's structure. X_Y is X on a site of Y, v a vacancy, ad an adatom and i an interstitial. The levels missed their lab check, by about 15% of the gap against 12 that were measured on substrates, and ordered those no better than chance. HSE06's type of doping was right in 24 of 26 cases. No formation energy was checked against a measurement."], "members": [{"member": "H_ad", "note": "HSE06's gap is 1.53 eV. At the charge +1 the same atoms were 1.0 eV lower as another defect, in r²SCAN+rVV10's rough search, which isn't counted. At the charge 0 the same atoms were 1.1 eV lower as another defect, in HSE06, which isn't counted.", "HSE06": 0.19, "screened hybrid": 0.19, "r²SCAN+rVV10": 0.12, "rev-vdW-DF2": 0.11}, {"member": "Li_ad", "note": "HSE06's gap is 1.53 eV. The defect overlaps its images, so this value depends on the cell's size. In r²SCAN+rVV10 it moves by +0.20 eV from Γ to the zone's boundary. In r²SCAN+rVV10, rev-vdW-DF2 and r²SCAN+rVV10 with spin–orbit coupling a carrier spreads over the cell, unlike in HSE06.", "HSE06": 0.29, "screened hybrid": 0.32, "r²SCAN+rVV10": 0.26, "rev-vdW-DF2": 0.24}, {"member": "C_ad", "note": "HSE06's gap is 1.53 eV. At the charge 0 the same atoms were 2.8 eV lower as another defect, in HSE06, which isn't counted.", "HSE06": -0.07, "screened hybrid": -0.06, "r²SCAN+rVV10": -0.04, "rev-vdW-DF2": 0.03}, {"member": "N_ad", "note": "HSE06's gap is 1.53 eV. At the charge +1 the same atoms were 2.1 eV lower as another defect, in HSE06, which isn't counted. At the charge 0 the same atoms were 2.4 eV lower as another defect, in HSE06, which isn't counted.", "HSE06": -0.62, "screened hybrid": -0.59, "r²SCAN+rVV10": -0.66, "rev-vdW-DF2": -0.54}, {"member": "O_ad", "note": "No such level was found in or near the gap."}, {"member": "F_ad", "note": "HSE06's gap is 1.53 eV. In rev-vdW-DF2 and r²SCAN+rVV10 with spin–orbit coupling a carrier spreads over the cell, unlike in HSE06. In HSE06 the charge 0 is never the lowest (negative U).", "HSE06": -0.25, "screened hybrid": -0.36, "r²SCAN+rVV10": -0.34, "rev-vdW-DF2": -0.45}, {"member": "Na_ad", "note": "HSE06's gap is 1.53 eV. The defect overlaps its images, so this value depends on the cell's size. In r²SCAN+rVV10 it moves by +0.20 eV from Γ to the zone's boundary. In r²SCAN+rVV10, rev-vdW-DF2 and r²SCAN+rVV10 with spin–orbit coupling a carrier spreads over the cell, unlike in HSE06.", "HSE06": 0.32, "screened hybrid": 0.34, "r²SCAN+rVV10": 0.28, "rev-vdW-DF2": 0.25}, {"member": "Al_ad", "note": "HSE06's gap is 1.53 eV. The defect overlaps its images, so this value depends on the cell's size. In r²SCAN+rVV10 it moves by +0.21 eV from Γ to the zone's boundary. In r²SCAN+rVV10, rev-vdW-DF2 and r²SCAN+rVV10 with spin–orbit coupling a carrier spreads over the cell, unlike in HSE06.", "HSE06": 0.25, "screened hybrid": 0.27, "r²SCAN+rVV10": 0.24, "rev-vdW-DF2": 0.23}, {"member": "Cl_ad", "note": "HSE06's gap is 1.53 eV. In r²SCAN+rVV10 with spin–orbit coupling a carrier spreads over the cell, unlike in HSE06. At the charge 0, r²SCAN+rVV10 has another shape or spin than HSE06, and rev-vdW-DF2 starts from that.", "HSE06": -0.42, "screened hybrid": -0.5, "r²SCAN+rVV10": -0.49, "rev-vdW-DF2": -0.58}, {"member": "K_ad", "note": "HSE06's gap is 1.53 eV. The defect overlaps its images, so this value depends on the cell's size. In r²SCAN+rVV10 it moves by +0.24 eV from Γ to the zone's boundary. In r²SCAN+rVV10, rev-vdW-DF2 and r²SCAN+rVV10 with spin–orbit coupling a carrier spreads over the cell, unlike in HSE06.", "HSE06": 0.36, "screened hybrid": 0.37, "r²SCAN+rVV10": 0.29, "rev-vdW-DF2": 0.27}, {"member": "Ti_ad", "note": "HSE06's gap is 1.53 eV. At the charge 0 the same atoms were 2.4 eV lower as another defect, in HSE06, which isn't counted. ", "HSE06": 0.25, "screened hybrid": 0.16, "r²SCAN+rVV10": 0.12, "rev-vdW-DF2": -0.02}, {"member": "Ni_ad", "note": "No such level was found in or near the gap."}, {"member": "Pd_ad", "note": "No such level was found in or near the gap."}, {"member": "In_ad", "note": "HSE06's gap is 1.53 eV. The defect overlaps its images, so this value depends on the cell's size. In r²SCAN+rVV10 it moves by +0.17 eV from Γ to the zone's boundary. In r²SCAN+rVV10, rev-vdW-DF2, r²SCAN+rVV10 with spin–orbit coupling and r²SCAN+rVV10 in the large cell a carrier spreads over the cell, unlike in HSE06.", "HSE06": 0.26, "screened hybrid": 0.27, "r²SCAN+rVV10": 0.25, "rev-vdW-DF2": 0.23}, {"member": "Te_ad", "note": "No such level was found in or near the gap."}, {"member": "Hf_ad", "note": "HSE06's gap is 1.53 eV. At the charge 0, r²SCAN+rVV10 has another shape or spin than HSE06, and rev-vdW-DF2 starts from that. At the charge 0 the same atoms were 2.7 eV lower as another defect, in HSE06, which isn't counted.", "HSE06": 0.2, "screened hybrid": 0.22, "r²SCAN+rVV10": 0.19, "rev-vdW-DF2": 0.1}, {"member": "W_ad", "note": "HSE06's gap is 1.53 eV. At the charge +1 the same atoms were 3.8 eV lower as another defect, in r²SCAN+rVV10, which isn't counted. At the charge 0 the same atoms were 4.5 eV lower as another defect, in HSE06, which isn't counted.", "HSE06": -0.36, "screened hybrid": -0.47, "r²SCAN+rVV10": -0.41, "rev-vdW-DF2": -0.28}, {"member": "Pt_ad", "note": "No such level was found in or near the gap."}, {"member": "Au_ad", "note": "HSE06's gap is 1.53 eV.", "HSE06": -0.6, "screened hybrid": -0.63, "r²SCAN+rVV10": -0.59, "rev-vdW-DF2": -0.6}, {"member": "Bi_ad", "note": "HSE06's gap is 1.53 eV.", "HSE06": -0.58, "screened hybrid": -0.6, "r²SCAN+rVV10": -0.51, "rev-vdW-DF2": -0.41}], "agreement": {"margin": 0.1, "all methods": {"on_each_member's_sign": {"agree": 12, "disagree": 0, "too_close_to_tell": 3}, "on_each_pair's_order": {"agree": 66, "disagree": 2, "too_close_to_tell": 37}}, "screened hybrid against HSE06": {"on_each_member's_sign": {"agree": 14, "disagree": 0, "too_close_to_tell": 1}, "on_each_pair's_order": {"agree": 76, "disagree": 0, "too_close_to_tell": 29}, "mean_difference": -0.0193, "mean_absolute_difference_as_percent_of_the_mean_size": 11.8, "mean_absolute_difference_in_changes_between_members_as_percent_of_their_mean_size": 13.3}, "r²SCAN+rVV10 against HSE06": {"on_each_member's_sign": {"agree": 14, "disagree": 0, "too_close_to_tell": 1}, "on_each_pair's_order": {"agree": 72, "disagree": 0, "too_close_to_tell": 33}, "mean_difference": -0.034, "mean_absolute_difference_as_percent_of_the_mean_size": 14.5, "mean_absolute_difference_in_changes_between_members_as_percent_of_their_mean_size": 13.4}, "rev-vdW-DF2 against HSE06": {"on_each_member's_sign": {"agree": 12, "disagree": 0, "too_close_to_tell": 3}, "on_each_pair's_order": {"agree": 69, "disagree": 2, "too_close_to_tell": 34}, "mean_difference": -0.0427, "mean_absolute_difference_as_percent_of_the_mean_size": 29.9, "mean_absolute_difference_in_changes_between_members_as_percent_of_their_mean_size": 32.1}}}, {"quantity": "the (0/-1) level, in eV above the middle of each method's own gap", "methods_and_checks": ["Plane-wave DFT, of single defects or pairs in free-standing monolayers, in cells of 72 to 252 sites at Γ, with no spin–orbit coupling. Each charge's lowest shape and spin was searched for, and charged cells are corrected to a lone defect. HSE06, r²SCAN+rVV10 and rev-vdW-DF2 are relaxed on their own lattices. The screened hybrid, whose exact exchange follows the sheet's screening, is a single point on HSE06's structure. X_Y is X on a site of Y, v a vacancy, ad an adatom and i an interstitial. The levels missed their lab check, by about 15% of the gap against 12 that were measured on substrates, and ordered those no better than chance. HSE06's type of doping was right in 24 of 26 cases. No formation energy was checked against a measurement."], "members": [{"member": "H_ad", "note": "HSE06's gap is 1.53 eV. At the charge 0 the same atoms were 1.1 eV lower as another defect, in HSE06, which isn't counted. At the charge -1 the same atoms were 0.6 eV lower as another defect, in r²SCAN+rVV10's rough search, which isn't counted.", "HSE06": 0.52, "screened hybrid": 0.49, "r²SCAN+rVV10": 0.57, "rev-vdW-DF2": 0.47}, {"member": "Li_ad", "note": "HSE06's gap is 1.53 eV. The defect overlaps its images, so this value depends on the cell's size. In r²SCAN+rVV10 it moves by -0.20 eV from Γ to the zone's boundary. In HSE06 and the screened hybrid the perfect sheet's own level for trapped electrons is deeper than this one or within 0.2 eV of it, so in this step the defect holds them little better, if at all. In r²SCAN+rVV10, rev-vdW-DF2 and r²SCAN+rVV10 with spin–orbit coupling a carrier spreads over the cell, unlike in HSE06. At the charge -1, r²SCAN+rVV10 has another shape or spin than HSE06, and rev-vdW-DF2 starts from that.", "HSE06": 0.88, "screened hybrid": 0.89, "r²SCAN+rVV10": 0.85, "rev-vdW-DF2": 0.77}, {"member": "C_ad", "note": "No such level was found in or near the gap."}, {"member": "N_ad", "note": "HSE06's gap is 1.53 eV. At the charge 0 the same atoms were 2.4 eV lower as another defect, in HSE06, which isn't counted.", "HSE06": 0.29, "screened hybrid": 0.34, "r²SCAN+rVV10": 0.32, "rev-vdW-DF2": 0.3}, {"member": "O_ad", "note": "HSE06's gap is 1.53 eV. In HSE06 and the screened hybrid the perfect sheet's own level for trapped electrons is deeper than this one or within 0.2 eV of it, so in this step the defect holds them little better, if at all. At the charge -1, r²SCAN+rVV10 has another shape or spin than HSE06, and rev-vdW-DF2 starts from that. At the charge 0 the same atoms were 0.9 eV lower as another defect, in HSE06, which isn't counted. At the charge -1 the same atoms were 1.1 eV lower as another defect, in r²SCAN+rVV10's rough search, which isn't counted.", "HSE06": 0.85, "screened hybrid": 0.84, "r²SCAN+rVV10": 0.79, "rev-vdW-DF2": 0.8}, {"member": "F_ad", "note": "HSE06's gap is 1.53 eV. In rev-vdW-DF2 and r²SCAN+rVV10 with spin–orbit coupling a carrier spreads over the cell, unlike in HSE06. In HSE06 the charge 0 is never the lowest (negative U).", "HSE06": -0.29, "screened hybrid": -0.25, "r²SCAN+rVV10": -0.23, "rev-vdW-DF2": -0.21}, {"member": "Na_ad", "note": "HSE06's gap is 1.53 eV. The defect overlaps its images, so this value depends on the cell's size. In r²SCAN+rVV10 it moves by -0.20 eV from Γ to the zone's boundary. In HSE06 and the screened hybrid the perfect sheet's own level for trapped electrons is deeper than this one or within 0.2 eV of it, so in this step the defect holds them little better, if at all. In r²SCAN+rVV10, rev-vdW-DF2 and r²SCAN+rVV10 with spin–orbit coupling a carrier spreads over the cell, unlike in HSE06.", "HSE06": 0.9, "screened hybrid": 0.86, "r²SCAN+rVV10": 0.87, "rev-vdW-DF2": 0.79}, {"member": "Al_ad", "note": "HSE06's gap is 1.53 eV. The defect overlaps its images, so this value depends on the cell's size. In r²SCAN+rVV10 it moves by -0.21 eV from Γ to the zone's boundary. In r²SCAN+rVV10, rev-vdW-DF2 and r²SCAN+rVV10 with spin–orbit coupling a carrier spreads over the cell, unlike in HSE06.", "HSE06": 0.83, "screened hybrid": 0.78, "r²SCAN+rVV10": 0.76, "rev-vdW-DF2": 0.69}, {"member": "Cl_ad", "note": "HSE06's gap is 1.53 eV. In r²SCAN+rVV10 with spin–orbit coupling a carrier spreads over the cell, unlike in HSE06. At the charge 0, r²SCAN+rVV10 has another shape or spin than HSE06, and rev-vdW-DF2 starts from that.", "HSE06": -0.31, "screened hybrid": -0.29, "r²SCAN+rVV10": -0.22, "rev-vdW-DF2": -0.19}, {"member": "K_ad", "note": "HSE06's gap is 1.53 eV. The defect overlaps its images, so this value depends on the cell's size. In r²SCAN+rVV10 it moves by -0.24 eV from Γ to the zone's boundary. In HSE06 and the screened hybrid the perfect sheet's own level for trapped electrons is deeper than this one or within 0.2 eV of it, so in this step the defect holds them little better, if at all. In r²SCAN+rVV10, rev-vdW-DF2 and r²SCAN+rVV10 with spin–orbit coupling a carrier spreads over the cell, unlike in HSE06.", "HSE06": 0.94, "screened hybrid": 0.91, "r²SCAN+rVV10": 0.93, "rev-vdW-DF2": 0.85}, {"member": "Ti_ad", "note": "HSE06's gap is 1.53 eV. In HSE06 and the screened hybrid the perfect sheet's own level for trapped electrons is deeper than this one or within 0.2 eV of it, so in this step the defect holds them little better, if at all. At the charge -1 the carrier is lower when spread over the cell in r²SCAN+rVV10, where a higher state that holds it is counted. At the charge 0 the same atoms were 2.4 eV lower as another defect, in HSE06, which isn't counted. ", "HSE06": 0.93, "screened hybrid": 0.99, "r²SCAN+rVV10": 0.9, "rev-vdW-DF2": 0.81}, {"member": "Ni_ad", "note": "No such level was found in or near the gap."}, {"member": "Pd_ad", "note": "No such level was found in or near the gap."}, {"member": "In_ad", "note": "HSE06's gap is 1.53 eV. The defect overlaps its images, so this value depends on the cell's size. In r²SCAN+rVV10 it moves by -0.17 eV from Γ to the zone's boundary. In r²SCAN+rVV10, rev-vdW-DF2, r²SCAN+rVV10 with spin–orbit coupling and r²SCAN+rVV10 in the large cell a carrier spreads over the cell, unlike in HSE06.", "HSE06": 0.82, "screened hybrid": 0.77, "r²SCAN+rVV10": 0.76, "rev-vdW-DF2": 0.68}, {"member": "Te_ad", "note": "HSE06's gap is 1.53 eV. In HSE06 and the screened hybrid the perfect sheet's own level for trapped electrons is deeper than this one or within 0.2 eV of it, so in this step the defect holds them little better, if at all. At the charge -1, r²SCAN+rVV10 has another shape or spin than HSE06, and rev-vdW-DF2 starts from that. At the charge -1 the carrier is lower when spread over the cell in r²SCAN+rVV10, where a higher state that holds it is counted.", "HSE06": 0.86, "screened hybrid": 0.86, "r²SCAN+rVV10": 1.06, "rev-vdW-DF2": 0.97}, {"member": "Hf_ad", "note": "HSE06's gap is 1.53 eV. In HSE06 and the screened hybrid the perfect sheet's own level for trapped electrons is deeper than this one or within 0.2 eV of it, so in this step the defect holds them little better, if at all. At the charge 0, r²SCAN+rVV10 has another shape or spin than HSE06, and rev-vdW-DF2 starts from that. At the charge -1, r²SCAN+rVV10 has another shape or spin than HSE06, and rev-vdW-DF2 starts from that. At the charge 0 the same atoms were 2.7 eV lower as another defect, in HSE06, which isn't counted.", "HSE06": 0.85, "screened hybrid": 0.85, "r²SCAN+rVV10": 0.77, "rev-vdW-DF2": 0.75}, {"member": "W_ad", "note": "HSE06's gap is 1.53 eV. In HSE06 and the screened hybrid the perfect sheet's own level for trapped electrons is deeper than this one or within 0.2 eV of it, so in this step the defect holds them little better, if at all. At the charge 0 the same atoms were 4.5 eV lower as another defect, in HSE06, which isn't counted. At the charge -1 the same atoms were 3.5 eV lower as another defect, in HSE06, which isn't counted.", "HSE06": 0.94, "screened hybrid": 0.94}, {"member": "Pt_ad", "note": "HSE06's gap is 1.53 eV. In HSE06 and the screened hybrid the perfect sheet's own level for trapped electrons is deeper than this one or within 0.2 eV of it, so in this step the defect holds them little better, if at all. At the charge -1 the carrier is lower when spread over the cell in HSE06 and r²SCAN+rVV10, where a higher state that holds it is counted.", "HSE06": 1.22, "screened hybrid": 1.15, "r²SCAN+rVV10": 1.17, "rev-vdW-DF2": 1.0}, {"member": "Au_ad", "note": "HSE06's gap is 1.53 eV.", "HSE06": 0.48, "screened hybrid": 0.43, "r²SCAN+rVV10": 0.41, "rev-vdW-DF2": 0.28}, {"member": "Bi_ad", "note": "HSE06's gap is 1.53 eV. In HSE06 and the screened hybrid the perfect sheet's own level for trapped electrons is deeper than this one or within 0.2 eV of it, so in this step the defect holds them little better, if at all.", "HSE06": 0.9, "screened hybrid": 0.96, "r²SCAN+rVV10": 0.85, "rev-vdW-DF2": 0.44}], "agreement": {"margin": 0.1, "all methods": {"on_each_member's_sign": {"agree": 17, "disagree": 0}, "on_each_pair's_order": {"agree": 81, "disagree": 5, "too_close_to_tell": 50}}, "screened hybrid against HSE06": {"on_each_member's_sign": {"agree": 17, "disagree": 0}, "on_each_pair's_order": {"agree": 83, "disagree": 0, "too_close_to_tell": 53}, "mean_difference": -0.00529, "mean_absolute_difference_as_percent_of_the_mean_size": 4.4, "mean_absolute_difference_in_changes_between_members_as_percent_of_their_mean_size": 11.4}, "r²SCAN+rVV10 against HSE06": {"on_each_member's_sign": {"agree": 16, "disagree": 0}, "on_each_pair's_order": {"agree": 75, "disagree": 0, "too_close_to_tell": 45}, "mean_difference": -0.00687, "mean_absolute_difference_as_percent_of_the_mean_size": 8.2, "mean_absolute_difference_in_changes_between_members_as_percent_of_their_mean_size": 18.2}, "rev-vdW-DF2 against HSE06": {"on_each_member's_sign": {"agree": 16, "disagree": 0}, "on_each_pair's_order": {"agree": 73, "disagree": 0, "too_close_to_tell": 47}, "mean_difference": -0.0919, "mean_absolute_difference_as_percent_of_the_mean_size": 17.8, "mean_absolute_difference_in_changes_between_members_as_percent_of_their_mean_size": 35.0}}}]}